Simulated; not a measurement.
{"step": "CH2CH* + O* → CH2C* + OH*", "face": "Ir(211)", "about": "Part of a network of reactions for the thermal atomic layer deposition of Ir on itself. The slab was cut from the crystal at rev-vdW-DF2's lattice (a = 3.859 Å), and is 8.5 Å thick, with its lowest 50% of atoms held. It has (111) terraces three atoms wide, between (100) steps. In rev-vdW-DF2's tests of this slab with Cl, CO and an adatom, a finer k-mesh than the energies' moved an energy of adsorption by up to 0.008 eV (0.4%), a wider cell (where the site was the same) by 0.009 eV (0.5%), and more held layers by 0.02 eV (1.2%), where the percentages are of those energies' mean size.", "method": "Plane-wave PAW DFT in our DFT code. rev-vdW-DF2 made the structures and vibrations, from starts that learned potentials proposed, and r²SCAN+rVV10, optB88-vdW and RPBE are single points on those structures. optB88-vdW is close kin to rev-vdW-DF2, so their agreement shows little, and RPBE has no dispersion, so it binds large fragments too weakly. A star marks what is adsorbed. Each fragment is alone in its cell on a clean face, where a film that grows is crowded and rough. Energies are electronic, with no zero-point energy unless they say so. The slab is Ir72, with its lowest 36 atoms held, in a cell of 1.09 nm² by 25 Å, with a dipole correction. Its k-mesh is 2×2 shifted for structures and 3×3 shifted for energies, which are extrapolated from a Gaussian smearing of 0.2 eV. Each energy had a search for lower electronic states. rev-vdW-DF2's also tested for a magnet, and the other methods have spin only where it found one. Wavenumbers are with the slab held still, so by the reduced mass the stretch of a bond to one of its atoms is too low, by up to about half where that atom is much the lighter. Reactants and products are each at their lowest found, and apart, from runs that aren't among those timed here. Atoms count as bonded within 1.22 times the sum of their covalent radii plus 0.1 Å, and hollows of different stacking aren't told apart.", "search": "The learned potential PET-MAD began 18 scans and 40 guesses with the bonds half made, and refined the lowest, which it also tried at 24 other places. Another learned potential climbed from 32 copies of the lowest tops. DFT tried 2 of the lowest paths, and a lower one may exist. Moves between sites and conformers are taken to be faster than the step. One calculator jumped between all these structures, which is the likely cause of any warning on its trajectory's energy.", "known_errors": ["Against 15 barriers of small molecules on Ru, Rh, Ir and NiAl, derived from measurements (three are those of functionals that match molecular beams, one of them RPBE), the mean absolute error was 0.41 eV (46% of the mean size) in rev-vdW-DF2, 0.50 (55%) in r²SCAN+rVV10, 0.35 (39%) in optB88-vdW and 0.16 (18%) in RPBE. On average rev-vdW-DF2 put the 7 from the gas 0.56 eV (77%) too low, the 5 splittings on the surface 0.29 eV (31%) too low and the 3 recombinations 0.28 eV (22%) too high. In rev-vdW-DF2, 29 differences between them of over 0.2 eV (0.87 on average) were 58% off, and 86% had the right sign. So rev-vdW-DF2 missed our pass mark (0.2 eV and 25%, with differences under 50% off and 85% right in sign). RPBE met it. Trends between faces are barely tested. No measured case had a halogen, a precursor or a large ligand, or was on Mo or a silicide.", "A random 162 steps were searched again on PET-MAD alone, about three times as hard and from another seed. In rev-vdW-DF2 its top was over 0.1 eV lower (about 14% of a typical barrier) in 24, and that much higher in 11. Only 10 of the lower ones were converged saddles that lead to the products, and those were at most 0.5 eV lower.", "As a test of the program alone, VASP made r²SCAN+rVV10 single points on the same structures for 1099 steps of smaller fragments without spin. Its barriers differed from our DFT code's by a mean 0.004 eV (0.6% of their mean size), and by at most 0.03."], "outcome": "The top is a saddle that was converged on DFT's forces, with a negative curvature along its mode. DFT relaxations from its two sides gave the structures before and after it. Those could stop at 0.05 eV/Å, so either may be a shelf and no true minimum.", "top_above_the_reactants_eV": {"rev-vdW-DF2": 1.63, "r²SCAN+rVV10": 1.73, "optB88-vdW": 1.71, "RPBE": 2.0, "range": "0.37 eV, 21% of their mean size (0.10 eV without RPBE)"}, "reaction_energy_eV": {"rev-vdW-DF2": 0.12, "r²SCAN+rVV10": 0.06, "optB88-vdW": 0.19, "RPBE": 0.2, "range": "0.14 eV, 98% of their mean size (0.13 eV without RPBE)", "signs": "agree"}, "rates": {"about": "By transition-state theory, at kT/h over the highest in free energy of the top and the two sides, with no tunnelling, diffusion or count of equivalent paths. Where two fragments meet, a constant is per site, and is to be multiplied by both coverages. The adsorbate's atoms vibrate harmonically on a rigid slab, with imaginary modes and those under 50 cm⁻¹ raised to that, which understates the entropy of what is loosely bound.", "°C": [200, 300, 400], "forward": {"rev-vdW-DF2_zero_point_change_to_the_top_eV": -0.16, "rev-vdW-DF2_prefactor_over_the_top_at_300_°C_per_s": "2.8e+12", "log10_rate_constant_per_s": {"rev-vdW-DF2": [-3.2, -0.4, 1.5], "r²SCAN+rVV10": [-4.4, -1.4, 0.7], "optB88-vdW": [-4.2, -1.2, 0.8], "RPBE": [-7.2, -3.7, -1.3], "range": [4.0, 3.3, 2.8], "range_without_RPBE": [1.2, 1.0, 0.8]}}, "backward": {"rev-vdW-DF2_zero_point_change_to_the_top_eV": -0.16, "rev-vdW-DF2_prefactor_over_the_top_at_300_°C_per_s": "2.8e+12", "log10_rate_constant_per_s": {"rev-vdW-DF2": [-1.9, 0.6, 2.4], "r²SCAN+rVV10": [-3.7, -0.9, 1.1], "optB88-vdW": [-2.1, 0.4, 2.2], "RPBE": [-5.0, -2.0, 0.2], "range": [3.1, 2.6, 2.2], "range_without_RPBE": [1.8, 1.5, 1.3]}}}, "in_rev-vdW-DF2": {"apart": {"CH2CH*": "C to 2 Ir; C to 1 Ir", "O*": "O to 2 Ir", "CH2C*": "C to 3 Ir; C to 1 Ir", "OH*": "O to 2 Ir"}, "along_the_path": {"before": {"eV_against_the_top_on_the_structures_mesh": -0.78, "parting_C1–H2_Å": 1.1, "forming_H2–O6_Å": 2.36, "bonded": "C to 2 Ir; C to 1 Ir; O to 2 Ir"}, "top": {"eV_against_the_top_on_the_structures_mesh": 0.0, "parting_C1–H2_Å": 1.36, "forming_H2–O6_Å": 1.3, "bonded": "C to 3 Ir; C to 1 Ir; O to 2 Ir"}, "after": {"eV_against_the_top_on_the_structures_mesh": -1.09, "parting_C1–H2_Å": 2.91, "forming_H2–O6_Å": 0.98, "bonded": "C to 3 Ir; C to 1 Ir; O to 2 Ir"}}, "at_the_top": {"bonds_to_the_slab_Å": {"C1–Ir(s)": [2.02, 2.1, 2.48], "C3–Ir(s)": [2.17], "O6–Ir(s)": [2.0, 2.02]}, "own_bonds_Å": {"C1–H2": 1.36, "C1–C3": 1.45, "C3–H4": 1.1, "C3–H5": 1.1}, "bader_charge_e": -0.85, "bader_charges_e": {"C1": -0.4, "H2": 0.38, "C3": -0.1, "H4": 0.05, "H5": 0.06, "O6": -0.83}, "work_function_eV": {"clean": 5.53, "with_it": 5.38}, "d_band_centre_of_the_bonded_atoms_when_clean_eV": -2.12, "largest_move_of_a_slab_atom_Å": 0.14, "wavenumbers_cm-1": "1573i 206 219 311 371 408 429 537 577 704 946 973 1064 1101 1159 1388 2960 3035", "structure_Å": "C1 0.00 0.00 0.50; H2 -1.20 -0.42 0.98; C3 1.17 -0.39 1.26; H4 1.51 0.30 2.04; H5 1.24 -1.45 1.57; O6 -2.22 -1.18 1.23; Ir(s) -0.30 -0.95 -1.35; Ir(s) 0.02 1.70 -0.59; Ir(s) 2.21 -0.07 -0.62; Ir(s) -1.71 -2.76 0.07; Ir(s) -3.83 -0.89 0.08"}}, "run_times": ["a search for a fragment's poses with the learned potential PET-MAD (77 atoms): 294 s on 16 vCPUs (Intel Xeon).", "a search for a step's saddles with the learned potential PET-MAD (78 atoms): 1,616 s on 16 vCPUs (AMD EPYC).", "rev-vdW-DF2 search for a saddle and its ends in our DFT code, with the learned potential PET-MAD choosing the steps (78 atoms): 815 s on 16 vCPUs (Intel Xeon).", "rev-vdW-DF2 relaxation of a slab in our DFT code (72 atoms): 37 s on 16 vCPUs (AMD EPYC).", "rev-vdW-DF2 single point on a slab in our DFT code, with a search for lower electronic states, 3 runs (72 to 78 atoms): 23 to 934 s each on 16 vCPUs (AMD EPYC, Intel Xeon).", "r²SCAN+rVV10 single point on a slab in our DFT code, with a search for lower electronic states, 2 runs (72 to 78 atoms): 120 to 188 s each on 16 vCPUs (AMD EPYC).", "optB88-vdW single point on a slab in our DFT code, with a search for lower electronic states, 2 runs (72 to 78 atoms): 48 to 56 s each on 16 vCPUs (AMD EPYC).", "RPBE single point on a slab in our DFT code, with a search for lower electronic states, 2 runs (72 to 78 atoms): 37 to 81 s each on 16 vCPUs (AMD EPYC, Intel Xeon).", "searches for saddles and their ends with a learned potential, and not DFT (78 atoms): 15 s on one shared H100.", "rev-vdW-DF2 force constants of an adsorbate by finite differences in our DFT code (78 atoms): 2,187 s on 16 vCPUs (Intel Xeon)."]}